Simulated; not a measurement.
{"formula": "Fe4CoNi", "space_group": "C2/m", "property": "magnetic ground state among collinear orders", "method": {"name": "r²SCAN", "program": "dft", "known_error": "On metals of V to Ni other than oxides and halides in our tests, it told rightly whether a magnet has a net moment or is an antiferromagnet in 82 of 96, made strong magnets' net moments 14% too large on average, and gave moments to 13 of 22 that have no magnetic order. Its competing phases and elements may have used any of our builds. Put on one zero, their energies agreed within 0.13 meV per atom in nine of ten, but about one magnetic run in fifty ended in another state."}, "notes": ["The moments are spins alone, and a site's is that within a sphere whose radius is about 0.4 of its atom's shortest bond.", "A label such as Fe1 counts that element's sites, in the structure's order.", "Moments that are too large can reverse the polarisation's sign, as they do in iron.", "r²SCAN puts the magnetic metals Cr, Fe and Co too low in energy beside many of their compounds, so one that has been made can seem unstable, most of all where that element is among its competing phases.", "In our tests r²SCAN made most magnetic metals' net moments too large, a few by over half. A weak moment can be several times too large, and even a large one may not be real."], "caution": "Some of these results are doubtful; see the notes after them.", "structure": {"cell": {"a": 9.08, "b": 2.877, "c": 5.581, "beta": 107.91}, "sites": [["Fe", "4i", 0.3343, 0, 0.6693], ["Fe", "4i", 0.3354, 0, 0.1658], ["Co", "2a", 0, 0, 0], ["Ni", "2c", 0, 0, 0.5]], "relaxed_in": "r²SCAN", "starting_structure": "a calculated one from the Alexandria database"}, "values": {"magnetic_order": "ferromagnetic", "kind_of_order_is_decided_in_this_method": true, "net_moment_μB_per_formula_unit": 14.1, "magnetisation_T": 2.37, "site_moments_μB": {"Fe1": 2.97, "Fe2": 2.96, "Co": 1.96, "Ni": 0.96}, "spin_polarisation_at_fermi_level_percent": -64, "list_of_orders": [{"order": "parallel spins", "energy_meV_per_magnetic_atom": 0}, {"order": "spins opposed in none of the Co–Fe2 pairs at 2.45 Å, none of the Co–Fe1 pairs at 2.46 Å, none of the Fe2–Fe2 pairs at 2.48 Å and all of the Fe1–Fe1 pairs at 2.49 Å", "energy_meV_per_magnetic_atom": 127}, {"order": "spins opposed in half of the Co–Fe2 pairs at 2.45 Å, none of the Co–Fe1 pairs at 2.46 Å, none of the Fe2–Fe2 pairs at 2.48 Å and none of the Fe1–Fe1 pairs at 2.49 Å", "energy_meV_per_magnetic_atom": 198}, {"order": "spins opposed in all of the Co–Fe2 pairs at 2.45 Å, none of the Co–Fe1 pairs at 2.46 Å, all of the Fe2–Fe2 pairs at 2.48 Å and none of the Fe1–Fe1 pairs at 2.49 Å (1.5 μB on Co)", "energy_meV_per_magnetic_atom": 275}]}, "ground_state": {"method": "r²SCAN", "program": "dft", "energy_above_hull_meV_per_atom": 29}, "notes_on_the_results": {"notes": ["By their coarse meshes of k-points, the list's energies can be several meV off.", "The polarisation is averaged over about 0.1 eV, and is negative since it favours the minority spin.", "This is the lowest state found from 29 collinear starts. The list's distances and energies, per Fe or Co or Ni atom, are from rougher runs with fewer k-points, on the structure relaxed from parallel spins. With the two compared states relaxed and with the full k-points, the best other state lies 121 meV per Fe or Co or Ni atom higher. The list leaves out further states, from +268 up."]}}